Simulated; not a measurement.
{"formula": "Ca2LaMg", "space_group": "I4/mmm", "property": "Bader charges", "method": {"name": "r²SCAN, with Bader's analysis of the density", "program": "our DFT code", "known_error": "In our tests on over 100 crystals, our DFT code's and VASP's mean charges of an element differed by 0.01 e in the median, and by about 0.3 e at most, in perchlorates, where our DFT code's match a calculation with all the electrons."}, "notes": ["Sites are numbered by element in the order of the structure's list, and are given only where an element's atoms differ by 0.05 e or more.", "A Bader charge is not an oxidation state: in a salt it's usually smaller, and in an alloy it also counts how the atoms share the space.", "Our own script averages the atoms' charges, and gives any maximum of the density on a bond between two like atoms of a non-metal or metalloid to those atoms."], "caution": "Some of these results are doubtful; see the notes after them.", "structure": {"cell": {"a": 5.678, "c": 18.38}, "sites": [["Ca", "4c", 0, 0.5, 0], ["Ca", "4e", 0, 0, 0.1463], ["La", "4e", 0, 0, 0.3538], ["Mg", "4d", 0, 0.5, 0.25]], "relaxed_in": "r²SCAN", "starting_structure": "a calculated one from the Alexandria database"}, "values": {"mean_charges_e": null}, "ground_state": {"method": "r²SCAN", "program": "our DFT code", "energy_above_hull_meV_per_atom": 18, "magnetic_order": "antiferromagnetic"}, "notes_on_the_results": {"notes": ["A run for this analysis departs from the ground state's: a moment differs by 0.43 μB. So one of the two isn't converged, or they are in different states. For that reason its figures, which follow, don't count as the crystal's values.", "Bader charges, in e, as each element's mean: Ca +0.98, La −0.35 and Mg −1.61.", "Where an element's atoms differ, their charges by site are: Ca1 +0.85 and Ca2 +1.11.", "The atoms' regions have mean volumes, in Å³, of: Ca 23.4, La 53.4 and Mg 47.9.", "The remaining notes are on the crystal's structure and ground state.", "Only some starts reach its moments, and DFT often gives such a metal moments that the real one lacks, so this one's may not be real.", "In its magnetic order, a distortion strains the crystal by up to 0.7%, which is averaged out in the structure that is given."]}, "run_times": {"this_property": ["Our DFT code, r²SCAN single point with Bader charges, 2 runs (16 atoms, 160 k-points, spin-polarised): 75 to 85 s each on 16 vCPUs (AMD EPYC)."]}}